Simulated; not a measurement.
{"formula": "LaTaO4", "space_group": "P2_1/c", "property": "elastic stiffness", "method": {"name": "r²SCAN, from the stresses under strains of about 1% with the atoms relaxed, at 0 K", "program": "dft", "known_error": "In our tests of r²SCAN on semiconductors and insulators without moments, the bulk modulus was typically 6% from the measured one (167 crystals), and the shear modulus 4%, mostly too high (57)."}, "notes": ["The constants are the independent ones, in Voigt's notation, with x along a and y in the plane of a and b.", "The first three moduli are a polycrystal's, as Hill's means of Reuss's and Voigt's bounds, and they give the sound speeds and the Debye temperature. The hydrostatic bulk modulus is a single crystal's, in the limit of zero pressure. The minimum conductivity is Cahill's estimate of what vibrations alone would carry in the same solid fully disordered, at high temperature, and isn't the crystal's.", "An elastically stable crystal can still have unstable vibrations.", "The values leave out spin–orbit coupling.", "The remaining notes are on the crystal's structure and ground state.", "In a wide-gap oxide of Ti, V, Nb, Ta, Mo or W, the gap in r²SCAN is typically 0 to 15% below the measured edge of absorption, by our tests."], "structure": {"cell": {"a": 7.67, "b": 5.576, "c": 7.82, "beta": 101.42}, "sites": [["La", "4e", 0.1553, 0.2274, 0.4028], ["Ta", "4e", 0.3329, 0.7346, 0.1978], ["O", "4e", 0.1183, 0.5172, 0.1687], ["O", "4e", 0.165, -0.0099, 0.1368], ["O", "4e", 0.332, 0.6663, 0.948], ["O", "4e", 0.4473, 0.0833, 0.7894]], "relaxed_in": "r²SCAN", "starting_structure": "a measured one from the Crystallography Open Database"}, "values": {"bulk_modulus_GPa": 140, "shear_modulus_GPa": 59.9, "young_modulus_GPa": 157, "poisson_ratio": 0.31, "elastically_stable": true, "elastic_constants_GPa": {"C11": 185, "C12": 85.4, "C13": 76.3, "C22": 280, "C23": 129, "C33": 259, "C44": 109, "C55": 48.9, "C66": 30.6, "C15": -0.8, "C25": 7.4, "C35": -20.3, "C46": -7.8}, "density_g_per_cm3": 7.78, "hydrostatic_bulk_modulus_GPa": 135, "bulk_modulus_bounds_GPa": [135, 145], "shear_modulus_bounds_GPa": [53.2, 66.5], "universal_anisotropy_index": 1.3, "bulk_over_shear_modulus": 2.34, "young_moduli_along_x_y_z_GPa": [152, 197, 180], "linear_compressibilities_along_x_y_z_per_TPa": [3.91, 1.41, 2.07], "longitudinal_sound_speed_km_per_s": 5.32, "transverse_sound_speed_km_per_s": 2.77, "mean_sound_speed_km_per_s": 3.1, "debye_temperature_K": 387, "minimum_lattice_thermal_conductivity_W_per_m_K": 1.1}, "ground_state": {"method": "r²SCAN", "program": "dft", "energy_above_hull_meV_per_atom": 0, "magnetic_order": "none"}, "run_times": {"this_property": ["r²SCAN relaxation in a fixed cell for the elastic constants, 9 runs (24 atoms, 54 k-points): from 17 s (3 steps) to 90 s (11 steps) on 16 vCPUs (AMD EPYC), summing to 7.3 min."]}}